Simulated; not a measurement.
{"formula": "SrInPuBr6", "space_group": "P-31c", "property": "magnetic ground state among collinear orders", "method": {"name": "r²SCAN+rVV10", "program": "dft", "known_error": "On compounds of Ce, Yb and the actinides in our tests, it told rightly whether a magnet has a net moment or is an antiferromagnet in 29 of 41, and gave moments to 30 of 43 that have no magnetic order."}, "notes": ["The moments are spins alone, and a site's is that within a sphere whose radius is about 0.4 of its atom's shortest bond.", "The values with spin–orbit coupling rest on a further run, with no atom moved and the spins started along c. All the others leave it out. A small change in an actinide's spin doesn't show that the coupling matters little.", "A partly filled 5f shell has several states in r²SCAN, and a calculation can end in one that is up to 0.1 eV per atom above the lowest, with another gap and another ranking of the magnetic orders.", "The moments on plutonium are the spins alone, without the orbital moment, which opposes the spin and is usually as large or larger. The real moments on plutonium, and their order, may be quite different, or they may vanish. With five 5f electrons plutonium's real moment is about 1 μB at most, and with six it is zero, so a larger spin here doesn't mean a larger real moment.", "r²SCAN puts the filled 5f levels of plutonium too high and the empty ones too low, so the real gap may be much wider than r²SCAN's, as it was by 1.5 to 2 eV in our tests of three dioxides.", "With spin–orbit coupling a gap in r²SCAN+rVV10 is usually too narrow, so it needn't be nearer the real one than the gap without."], "caution": "Some of these results are doubtful; see the notes after them.", "structure": {"cell": {"a": 7.7, "c": 13.22}, "sites": [["Sr", "2c", "1/3", "2/3", 0.25], ["In", "2b", 0, 0, 0], ["Pu", "2d", "2/3", "1/3", 0.25], ["Br", "12i", 0.0157, 0.3696, 0.6265]], "relaxed_in": "r²SCAN+rVV10", "starting_structure": "a calculated one from the Alexandria database"}, "values": {"magnetic_order": "ferromagnetic", "kind_of_order_is_decided_in_this_method": false, "net_moment_μB_per_formula_unit": 5.0, "magnetisation_T": 0.17, "site_moments_μB": {"Pu": 4.81}, "with_spin_orbit": {"sizes_of_spin_moments_μB": {"Pu": 4.64}, "net_spin_moment_μB_per_formula_unit": 4.86}, "without_it_on_the_same_k_points": {"sizes_of_spin_moments_μB": {"Pu": 4.81}, "net_spin_moment_μB_per_formula_unit": 5.0}, "list_of_orders_from_another_structure_or_filling": [{"order": "parallel spins", "energy_meV_per_magnetic_atom": 0}, {"order": "spins opposed in none of the Pu–Pu pairs at 7.69 Å and half at 7.95 Å", "energy_meV_per_magnetic_atom": 0.2}, {"order": "spins opposed in half of the Pu–Pu pairs at 7.69 Å and none at 7.95 Å", "energy_meV_per_magnetic_atom": 0.9}, {"order": "spins opposed in none of the Pu–Pu pairs at 7.69 Å and all at 7.95 Å", "energy_meV_per_magnetic_atom": 1.0}, {"order": "spins opposed in all of the Pu–Pu pairs at 7.69 Å and all at 7.95 Å", "energy_meV_per_magnetic_atom": 12.3}]}, "ground_state": {"method": "r²SCAN+rVV10", "program": "dft", "energy_above_hull_meV_per_atom": 57}, "notes_on_the_results": {"notes": ["By their coarse meshes of k-points, the list's energies can be several meV off.", "The runs in the list of orders had another structure, spin state or filling of the orbitals than the ground state, so their energies don't measure the coupling of its spins.", "The magnetic order is undecided, since the lowest states are too close to rank with confidence. One of them has opposed spins and no net moment, and the values are for another.", "This is the lowest state found from 14 collinear starts. The list's distances and energies, per Pu, are from rougher runs with fewer k-points, on one structure close to the final one. With the two compared states relaxed and with the full k-points, the best other state lies 0.1 meV per Pu higher. The list leaves out further states, from +12.3 up.", "Parallel spins gain 273 meV per Pu on leaving the crystal's symmetry, under which the electrons share a degenerate level's orbitals equally. That comes from filling some of those orbitals rather than others, together with the distortion, and mostly from the filling if the atoms hardly move.", "Spin–orbit coupling, which the search of orders leaves out, splits an f shell's levels by itself, so the real crystal may gain nothing by distorting.", "A distortion to a lower symmetry strains the crystal by up to 0.3% and shifts atoms by up to 0.02 Å, which is averaged out in the structure that is given."]}}